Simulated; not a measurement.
{"step": "AlH2(CH2CHCH2)* → AlH(CH2CHCH2)* + H*", "face": "IrAl(110)", "about": "Part of a network of reactions for the thermal atomic layer deposition of IrAl on itself. The slab was cut from the crystal at rev-vdW-DF2's lattice (a = 3.006 Å), and is 6.5 Å thick, with its lowest 50% of atoms held and Al and Ir outermost. In rev-vdW-DF2 it had the lowest surface energy, by only 1 to 3%, of 8 endings of 5 low-index faces that aren't polar, each in its smallest cell, at chemical potentials midway between those of the film's equilibria with its two neighbouring solids. In rev-vdW-DF2's tests of this slab with Cl, CO and an adatom, a finer k-mesh than the energies' moved an energy of adsorption by up to 0.04 eV (2.2%), a wider cell (where the site was the same) by 0.02 eV (1.0%), and more held layers by 0.08 eV (4.1%), where the percentages are of those energies' mean size.", "method": "Plane-wave PAW DFT in our DFT code. rev-vdW-DF2 made the structures and vibrations, from starts that learned potentials proposed, and r²SCAN+rVV10, optB88-vdW and RPBE are single points on those structures. optB88-vdW is close kin to rev-vdW-DF2, so their agreement shows little, and RPBE has no dispersion, so it binds large fragments too weakly. A star marks what is adsorbed. Each fragment is alone in its cell on a clean face, where a film that grows is crowded and rough. Energies are electronic, with no zero-point energy unless they say so. The slab is Al32Ir32, with its lowest 32 atoms held, in a cell of 1.02 nm² by 25 Å, with a dipole correction. Its k-mesh is 2×2 shifted for structures and 3×3 for energies, which are extrapolated from a Gaussian smearing of 0.2 eV. Each energy had a search for lower electronic states. rev-vdW-DF2's also tested for a magnet, and the other methods have spin only where it found one. Wavenumbers are with the slab held still, so by the reduced mass the stretch of a bond to one of its atoms is too low, by up to about half where that atom is much the lighter. Reactants and products are each at their lowest found, and apart, from runs that aren't among those timed here. Free molecules and solids were relaxed in rev-vdW-DF2 too, in cells and meshes of their own, and each method has one cutoff for them and the slab. Atoms count as bonded within 1.22 times the sum of their covalent radii plus 0.1 Å, and hollows of different stacking aren't told apart.", "search": "The learned potential PET-MAD began 18 scans and 40 guesses with the bonds half made, and refined the lowest, which it also tried at 24 other places. Another learned potential climbed from 32 copies of the lowest tops. DFT tried 3 of the lowest paths, and a lower one may exist. Moves between sites and conformers are taken to be faster than the step. One calculator jumped between all these structures, which is the likely cause of any warning on its trajectory's energy.", "known_errors": ["Against 15 barriers of small molecules on Ru, Rh, Ir and NiAl, derived from measurements (three are those of functionals that match molecular beams, one of them RPBE), the mean absolute error was 0.41 eV (46% of the mean size) in rev-vdW-DF2, 0.50 (55%) in r²SCAN+rVV10, 0.35 (39%) in optB88-vdW and 0.16 (18%) in RPBE. On average rev-vdW-DF2 put the 7 from the gas 0.56 eV (77%) too low, the 5 splittings on the surface 0.29 eV (31%) too low and the 3 recombinations 0.28 eV (22%) too high. In rev-vdW-DF2, 29 differences between them of over 0.2 eV (0.87 on average) were 58% off, and 86% had the right sign. So rev-vdW-DF2 missed our pass mark (0.2 eV and 25%, with differences under 50% off and 85% right in sign). RPBE met it. Trends between faces are barely tested. No measured case had a halogen, a precursor or a large ligand, or was on Mo or a silicide.", "In all 26 whole reactions that were checked against tabulated enthalpies (of metal halides, carbonyls and RuO₄), all four methods put the way from the gaseous precursor to the film too far uphill, by a mean 1.6 to 1.9 eV a molecule (47% to 57% of the mean size). Their spread doesn't show this error, and how it's shared among the steps is unknown.", "A random 162 steps were searched again on PET-MAD alone, about three times as hard and from another seed. In rev-vdW-DF2 its top was over 0.1 eV lower (about 14% of a typical barrier) in 24, and that much higher in 11. Only 10 of the lower ones were converged saddles that lead to the products, and those were at most 0.5 eV lower.", "As a test of the program alone, VASP made r²SCAN+rVV10 single points on the same structures for 1099 steps of smaller fragments without spin. Its barriers differed from our DFT code's by a mean 0.004 eV (0.6% of their mean size), and by at most 0.03."], "outcome": "The top is a saddle that was converged on DFT's forces, with a negative curvature along its mode. DFT relaxations from its two sides gave the structures before and after it. Those could stop at 0.05 eV/Å, so either may be a shelf and no true minimum. The Al–H distance is already 2.13 Å in the minimum before this saddle, as such a bond is stretched in the reactant too.", "top_above_the_reactants_eV": {"rev-vdW-DF2": 0.12, "r²SCAN+rVV10": 0.14, "optB88-vdW": 0.14, "RPBE": 0.12, "range": "0.02 eV, 15% of their mean size (0.02 eV without RPBE)"}, "top_above_the_free_molecule_eV": {"rev-vdW-DF2": -3.6, "r²SCAN+rVV10": -4.12, "optB88-vdW": -3.42, "RPBE": -2.85, "range": "1.27 eV, 36% of their mean size (0.70 eV without RPBE)", "signs": "agree"}, "reaction_energy_eV": {"rev-vdW-DF2": -0.22, "r²SCAN+rVV10": -0.25, "optB88-vdW": -0.12, "RPBE": 0.16, "range": "0.41 eV, 219% of their mean size (0.13 eV without RPBE)", "signs": "differ, but only by RPBE's"}, "rates": {"about": "By transition-state theory, at kT/h over the highest in free energy of the top and the two sides, with no tunnelling, diffusion or count of equivalent paths. Where two fragments meet, a constant is per site, and is to be multiplied by both coverages. The adsorbate's atoms vibrate harmonically on a rigid slab, with imaginary modes and those under 50 cm⁻¹ raised to that, which understates the entropy of what is loosely bound.", "°C": [200, 300, 400], "forward": {"rev-vdW-DF2_zero_point_change_to_the_top_eV": -0.06, "rev-vdW-DF2_prefactor_over_the_top_at_300_°C_per_s": "1.0e+13", "log10_rate_constant_per_s": {"rev-vdW-DF2": [12.3, 12.4, 12.6], "r²SCAN+rVV10": [12.1, 12.3, 12.4], "optB88-vdW": [12.1, 12.3, 12.4], "RPBE": [10.2, 10.5, 10.8], "range": [2.1, 1.9, 1.8], "range_without_RPBE": [0.2, 0.1, 0.2]}}, "backward": {"rev-vdW-DF2_zero_point_change_to_the_top_eV": -0.05, "rev-vdW-DF2_prefactor_over_the_top_at_300_°C_per_s": "1.5e+14", "log10_rate_constant_per_s": {"rev-vdW-DF2": [11.0, 11.6, 12.1], "r²SCAN+rVV10": [10.4, 11.2, 11.7], "optB88-vdW": [11.9, 12.4, 12.7], "RPBE": [13.0, 13.1, 13.1], "range": [2.6, 1.9, 1.4], "range_without_RPBE": [1.5, 1.2, 1.0]}}, "from_the_gas": {"about": "Of an ideal gas that is trapped at every collision, and then either leaves or takes this step, on 15 sites a nm².", "collisions_per_site_and_s_at_10_Pa": [9600.0, 8800.0, 8100.0], "log10_chance_per_collision": {"rev-vdW-DF2": [0.0, 0.0, 0.0], "r²SCAN+rVV10": [0.0, 0.0, 0.0], "optB88-vdW": [0.0, 0.0, 0.0], "RPBE": [0.0, 0.0, 0.0], "range": [0.0, 0.0, 0.0], "range_without_RPBE": [0.0, 0.0, 0.0]}}}, "in_rev-vdW-DF2": {"apart": {"AlH2(CH2CHCH2)*": "Al to 2 Al and 2 Ir; H to 1 Ir (×2)", "AlH(CH2CHCH2)*": "Al to 1 Al and 2 Ir; C to 1 Ir (×2); H to 1 Ir", "H*": "H to 1 Ir"}, "along_the_path": {"before": {"eV_against_the_top_on_the_structures_mesh": -0.14, "parting_Al1–H11_Å": 2.13, "bonded": "Al to 2 Al and 2 Ir; H to 1 Ir (×2)"}, "top": {"eV_against_the_top_on_the_structures_mesh": 0.0, "parting_Al1–H11_Å": 2.81, "bonded": "Al to 2 Al and 2 Ir; H to 1 Ir (×2)"}, "after": {"eV_against_the_top_on_the_structures_mesh": -0.03, "parting_Al1–H11_Å": 3.1, "bonded": "Al to 2 Al and 2 Ir; H to 1 Ir; H to 2 Ir"}}, "at_the_top": {"bonds_to_the_slab_Å": {"Al1–Ir(s)": [2.42, 2.49], "Al1–Al(s)": [2.86, 3.02], "H10–Ir(s)": [1.64], "H11–Ir(s)": [1.69]}, "own_bonds_Å": {"Al1–C5": 2.55, "C2–C5": 1.35, "Al1–C7": 1.97, "C5–C7": 1.49}, "bader_charge_e": 0.9, "bader_charges_e": {"Al1": 1.97, "C2": -0.09, "C5": -0.09, "C7": -0.65}, "work_function_eV": {"clean": 5.22, "with_it": 4.52}, "d_band_centre_of_the_bonded_atoms_when_clean_eV": -1.69, "largest_move_of_a_slab_atom_Å": 0.19, "wavenumbers_cm-1": "408i 42 57 94 101 147 208 234 279 288 330 407 591 612 657 708 872 912 961 982 998 1162 1279 1384 1410 1585 1659 1946 2978 3025 3037 3052 3136", "structure_Å": "Al1 0.00 0.00 1.84; C2 -2.16 1.82 3.27; H3 -1.48 2.67 3.18; H4 -3.22 2.02 3.10; C5 -1.72 0.59 3.63; H6 -2.46 -0.21 3.71; C7 -0.30 0.19 3.78; H8 -0.15 -0.72 4.37; H9 0.34 1.00 4.16; H10 -1.59 -1.31 1.47; H11 1.18 2.43 1.08; Al(s) 1.68 -1.26 -0.10; Al(s) -1.93 1.31 -0.06; Ir(s) 0.76 1.27 -0.07; Ir(s) -1.00 -1.25 -0.06"}}, "notes": ["No barrier was sought between the gas and its adsorbed state.", "In RPBE the top lies below the reactants or the products, so the barrier is only the rise to the higher of those."], "run_times": ["a search for a fragment's poses with the learned potential PET-MAD (75 atoms): 446 s on 16 vCPUs (AMD EPYC).", "a search for a step's saddles with the learned potential PET-MAD (75 atoms): 411 s on 16 vCPUs (AMD EPYC).", "rev-vdW-DF2 search for a saddle and its ends in our DFT code, with the learned potential PET-MAD choosing the steps, 5 runs (75 atoms): 257 to 1,150 s each on 16 vCPUs (AMD EPYC, Intel Xeon).", "rev-vdW-DF2 relaxation of a slab in our DFT code (64 atoms): 18 s on 16 vCPUs (AMD EPYC).", "rev-vdW-DF2 single point on a slab in our DFT code, with a search for lower electronic states, 3 runs (64 to 75 atoms): 13 to 312 s each on 16 vCPUs (AMD EPYC, Intel Xeon).", "r²SCAN+rVV10 single point on a slab in our DFT code, with a search for lower electronic states, 2 runs (64 to 75 atoms): 79 to 104 s each on 16 vCPUs (AMD EPYC).", "optB88-vdW single point on a slab in our DFT code, with a search for lower electronic states, 2 runs (64 to 75 atoms): 30 to 32 s each on 16 vCPUs (AMD EPYC).", "RPBE single point on a slab in our DFT code, with a search for lower electronic states, 2 runs (64 to 75 atoms): 19 to 32 s each on 16 vCPUs (AMD EPYC).", "searches for saddles and their ends with a learned potential, and not DFT (75 atoms): 28 s on one shared H100.", "rev-vdW-DF2 force constants of an adsorbate by finite differences in our DFT code, 2 runs (75 atoms): 558 to 888 s each on 16 vCPUs (Intel Xeon)."]}